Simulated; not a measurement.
{"formula": "CeCrN2H", "space_group": "P4/mmm", "property": "refractive index and optical absorption", "method": {"name": "r²SCAN by independent particles, moved to HSE06's gap, without excitons, local fields, phonons or spin–orbit coupling", "program": "dft", "known_error": "We have no test on magnets, and in our tests on 54 other crystals with direct gaps over 1.2 eV, it missed the refractive index measured below the gap by 3% on average."}, "notes": ["HSE06 can open a false gap in a magnetic chalcogenide, pnictide or intermetallic compound of V, Cr, Fe, Co or Ni that is really a metal, or make a real gap far too wide: in one of our tests three times the measured one.", "The onsets share the error of HSE06's gap. In our tests on 44 magnetic insulators of 3d metals, HSE06 missed the measured gap, mostly an edge of absorption, by 0.7 eV on average, and was usually too wide.", "The remaining notes are on the crystal's structure and ground state.", "r²SCAN can choose the wrong magnetic order, or give one to a crystal that really has none."], "caution": "Some of these results are doubtful; see the notes after them.", "structure": {"cell": {"a": 3.901, "c": 3.386}, "sites": [["Ce", "1a", 0, 0, 0], ["Cr", "1d", 0.5, 0.5, 0.5], ["N", "2e", 0, 0.5, 0.5], ["H", "1c", 0.5, 0.5, 0]], "relaxed_in": "r²SCAN", "starting_structure": "a calculated one from the Alexandria database"}, "values": {"refractive_index_at_long_wavelengths": 4.14, "electronic_permittivity": 17.1, "refractive_index_at_589_nm": 4.65, "refractive_index_at_589_nm_by_polarisation": {"across c": 4.97, "along c": 4.04}, "birefringence_at_long_wavelengths": 0.285, "birefringence_at_589_nm": 0.934, "abbe_number": null, "onset_of_direct_absorption_at_1_per_μm_eV": 1.41, "onset_above_band_gap_eV": 0.0, "onset_of_direct_absorption_at_10_per_μm_eV": 1.55, "direct_absorption_at_589_nm_per_μm": 42, "efficiency_of_an_ideal_solar_cell_0.5_μm_thick_by_direct_absorption_percent": 33.0}, "ground_state": {"method": "r²SCAN", "program": "dft", "energy_above_hull_meV_per_atom": 14, "magnetic_order": "antiferromagnetic"}, "notes_on_the_results": {"notes": ["Every transition is moved up by 1.03 eV, which makes the least direct gap 1.41 eV, as in HSE06. That is also its band gap.", "The transition across r²SCAN's least direct gap is forbidden or nearly so: its Kane energy 2|p|²/m is under 0.01 eV. No transition at that point up to 3.0 eV higher has a mean Kane energy of 1 eV.", "The polarisations' onsets lie close together: their spread, from where one reaches 1 per μm to where all do, is 0.06 eV.", "Up to 8 eV, the mean ε₂, smoothed by 0.1 eV, has peaks of 21 at 1.7 eV, 22 at 2.3 eV, 15 at 4.2 eV and 7.8 at 6.8 eV.", "Light of 589 nm lies above the direct gap, so the index there is the real part of a complex one, which we haven't tested and which can change fast with the wavelength. The mean index doesn't rise from 656 nm to 486, where it is 4.49 and 3.31, so it has no Abbe number.", "Sunlight (AM1.5G) offers 32.7 mA/cm² above the band gap of 1.41 eV, of which a film 500 nm thick on a mirror, with no reflection at its front, absorbs 32.4. With only the radiative loss of a perfect absorber with that gap, a film's efficiency would be 33.0%. That is as uncertain as the absorption near the edge.", "The shift exceeds the gap that it corrects, so the strength of the absorption near the edge is uncertain. Where that absorption is strong, the index is uncertain too, even at long wavelengths. In a magnet one shift for all transitions is crude, and those within an ion's own shell, which colour many such crystals, are missing. r²SCAN misplaces the f levels of Ce, so the transitions from or to them are unreliable.", "The remaining notes are on the crystal's structure and ground state.", "Calculated moments can open a gap as narrow as this crystal's in one that is really a metal, as r²SCAN's do in TaSe₂, though a real gap may also be wider."]}, "run_times": {"this_property": ["HSE06 single point with band energies (10 atoms, 75 k-points, bands at 6 k-points, spin-polarised): 97 s on 16 vCPUs (Intel Xeon).", "r²SCAN single point with independent-particle optics, 2 runs (10 atoms, 7×7×7 k-mesh, spin-polarised): 46 s (1 k-point for the optics, 46 empty bands) and 10 min (60 empty bands, k·p interpolation between the k-points) on 4 vCPUs (Intel Xeon).", "Together these used 70 vCPU-minutes."]}}